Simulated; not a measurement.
{"formula": "La5AlSe4", "space_group": "I4/m", "property": "optical response and colour of a metal", "method": {"name": "r²SCAN+rVV10", "program": "dft", "known_error": "In our tests on 21 metals, its reflectance near 633 nm missed the measured one by 4 percentage points in the median, but by 19 to 28 in copper, TiN and AuAl₂, and in an earlier test by 38 in VN."}, "notes": ["The spectrum is that of independent particles, without local fields or spin–orbit coupling. The free electrons' damping isn't calculated, but taken as 0.1 eV. The transitions between bands are smeared by 0.1 eV, and their lifetimes, which would smooth peaks and dips, are left out.", "A reflectance is a flat surface's at normal incidence, and the colour is that of its mirror reflection in daylight. They and ε are means over polarisations. The film is free-standing and has that mean ε, and the sunlight is AM1.5G. The sphere is far smaller than the wavelength, and a value for a range is a mean over photon energy. The dip is the lowest clear local minimum from 390 to 750 nm, and its place is only rough.", "r²SCAN+rVV10 misplaces the f levels of La, so the transitions from or to them are unreliable.", "The lowest plasmon is taken as the first energy at which ε₁ rises through zero with an ε₂ under 2, or under 5 if that zero is sharp. The strongest peak of energy loss can lie far higher. Over 8 eV ε₁ often grazes zero, so the plasmon can be many eV wide, and another zero could have counted. Its energy hasn't been tested against measurement."], "values": {"unscreened_plasma_energy_of_free_electrons_eV": 2.97, "least_unscreened_plasma_energy_over_polarisations_eV": 2.73, "polarisation_of_plasmon_and_onset": "along c", "lowest_plasmon_eV": 11.51, "interband_onset_eV": null, "reflectance_percent": {"450 nm": 25, "550 nm": 33, "633 nm": 36, "650 nm": 37}, "permittivity_at_633_nm": {"ε1": 0.51, "ε2": 7.4}, "dip_in_reflectance": {"wavelength_nm": 400, "reflectance_percent": 19}, "interband_ε2": {"0.5 eV": 35, "0.75 eV": 19, "1 eV": 21, "1.25 eV": 15, "1.5 eV": 8.9, "2 eV": 7.1, "3 eV": 4.1, "5 eV": 6.8}, "colour_CIELAB": {"L*": 64, "a*": -2, "b*": 11, "C*": 11}, "sunlight_absorbed_by_an_opaque_piece_percent": 57, "daylight_through_a_10_nm_film_percent": 53, "width_of_hyperbolic_range_eV": 0.0, "absorption_of_a_small_sphere_in_water_um2_per_um3": {"400 to 700 nm": 25, "700 to 1350 nm": 12}, "mean_interband_ε2_from_800_to_2500_nm": 18}, "structure": {"cell": {"a": 9.748, "c": 6.132}, "sites": [["La", "2a", 0, 0, 0], ["La", "8h", 0.1985, 0.3995, 0], ["Al", "2b", 0, 0, 0.5], ["Se", "8h", 0.1009, 0.6986, 0]], "relaxed_in": "r²SCAN+rVV10", "starting_structure": "a guess, made by putting other elements into a known structure and scaling its cell"}, "ground_state": {"method": "r²SCAN+rVV10", "program": "dft", "energy_above_hull_meV_per_atom": 34, "magnetic_order": "none"}, "notes_on_the_results": {"notes": ["The free electrons' plasma energy is 2.97 eV (2.7 across c and 3.4 along c). The plasmon is given for light polarised along c, where the crystal conducts best. That polarisation's ε₁ first rises through zero at 0.75 eV, but with an ε₂ of 19 that is too damped to count as a plasmon. The lowest zero that is sharp, or has little loss, is the plasmon at 11.51 eV.", "Up to 8 eV, the mean ε₂ of the transitions between bands has a local peak of 8.0 at 5.3 eV. For light polarised along c, the ε₂ of the transitions between bands is already over 1 at 0.3 eV, the lowest energy that is looked at, so no onset is given. A clear window, in which it stays under 1 just above the plasmon, is looked for only where the plasmon lies under 5 eV.", "At 633 nm, by axis, ε is 1.6 + 7.4i across c and −1.6 + 7.4i along c. Depending on the polarisation, it reflects 33% across c and 43% along c, a contrast of 9 points by the unrounded values.", "Between 0.5 and 5 eV, a small sphere of it in water absorbs with its most prominent peak at 2.60 eV, where its cross-section for each volume is 31 μm² per μm³ and ε is −0.35 + 3.9i for the polarisation that absorbs most. The sphere's plasmon needs ε₁ near −3.5 and a small ε₂.", "From 1.62 eV to 2.64 eV, ε₁ is negative for one polarisation and positive for another, and that is the widest of several such stretches. But to count as hyperbolic it has to be larger in size than ε₂ in both, and no such range is 0.05 eV wide. Within that stretch it comes nearest at 1.80 eV, where ε is 1.7 + 7.6i across c and −2.7 + 8.6i along c."]}, "run_times": {"this_property": ["r²SCAN+rVV10 single point with independent-particle optics (10 atoms, 256 k-points, 128-point k-mesh for the optics, 203 bands, k·p interpolation between the k-points): 61 s on 16 vCPUs (Intel Xeon)."]}}